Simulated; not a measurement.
{"formula": "Ag2PbP2O7", "space_group": "P-1", "property": "effective masses", "method": {"name": "r²SCAN without spin–orbit coupling or phonons, as the bare bands' conductivity masses, averaged over each edge's carriers at 300 K", "program": "The DFT code and BoltzTraP2 26.3.1", "known_error": "We have no test on bands as narrow as its holes', whose masses depend strongly on the functional, and whose real carriers often hop as small polarons, while in our tests the electrons' masses of 12 semiconductors were 8% off HSE06's."}, "notes": ["A carrier's mass is the harmonic mean over directions.", "The distance to the next band is the least at one k-point, among the states within 0.1 eV of the edge.", "Spin–orbit coupling on its heavy atoms can change the masses markedly.", "Coordinates of k are in the reciprocal axes of the conventional cell.", "The remaining notes are on the crystal's structure and ground state.", "r²SCAN puts Cu's and Ag's filled d levels too high, so such a compound's gap is typically 0.8 to 1.5 eV too narrow, and can close."], "values": {"electron_mass_mₑ": 1.3, "electron_masses_by_direction_mₑ": {"at 9° from a": 0.78, "at 9° from the normal to the ac plane": 1.1, "at 4° from c": 4.7}, "electron_density_of_states_mass_mₑ": 1.7, "effective_density_of_conduction_states_at_300_K_per_cm3": 5.5e+19, "conduction_bottom_at": "zone-boundary point k = (0, 0, 0.5)", "distance_to_the_next_conduction_band_eV": 1.49, "hole_mass_mₑ": 6.9, "hole_masses_by_direction_mₑ": {"at 8° from the normal to the bc plane": 3.8, "at 8° from b": 7.7, "at 7° from the normal to the ab plane": 22}, "hole_density_of_states_mass_mₑ": 8.1, "effective_density_of_valence_states_at_300_K_per_cm3": 5.8e+20, "valence_top_at": "near k = (−0.36, 0.26, 0.01)", "distance_to_the_next_valence_band_eV": 0.04}, "structure": {"cell": {"a": 5.333, "b": 6.976, "c": 10.257, "alpha": 106.1, "beta": 91.84, "gamma": 112.56}, "sites": [["Ag", "2i", 0.0915, 0.2752, 0.0301], ["Ag", "2i", 0.3246, 0.5717, 0.8191], ["Pb", "2i", 0.1455, 0.1395, 0.3696], ["P", "2i", 0.2791, 0.6623, 0.3626], ["P", "2i", 0.5068, 0.8858, 0.1645], ["O", "2i", 0.0308, 0.7131, 0.3392], ["O", "2i", 0.2366, 0.431, 0.274], ["O", "2i", 0.1956, 0.0307, 0.8602], ["O", "2i", 0.3124, 0.6776, 0.0548], ["O", "2i", 0.3827, 0.7087, 0.5112], ["O", "2i", 0.3986, 0.0647, 0.1944], ["O", "2i", 0.473, 0.1743, 0.6944]], "relaxed_in": "r²SCAN", "starting_structure": "a measured one from the Crystallography Open Database"}, "ground_state": {"method": "r²SCAN", "program": "dft", "energy_above_hull_meV_per_atom": 4, "magnetic_order": "none"}, "run_times": {"this_property": ["r²SCAN single point with band energies, 5 runs (24 atoms, 30 k-points): from 17 s (bands at 86 k-points) to 27 s (bands at 298 k-points) on 16 vCPUs (AMD EPYC), summing to 2.0 min.", "r²SCAN single point with band energies (24 atoms, 30 k-points, bands at 1 k-point): 14 s on 4 vCPUs (AMD EPYC).", "BoltzTraP2, band interpolation and Boltzmann transport (24 atoms, 8 bands, 609 irreducible k-points): 9 s on 4 vCPUs (Intel Xeon).", "Together these used 34 vCPU-minutes."]}}